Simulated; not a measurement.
{"property": "capture of carriers at a defect's level", "host": "Hf₀.₅Zr₀.₅O₂ in hafnia's polar orthorhombic form, with Hf and Zr in alternate (001) planes", "formula": "HfZrO4", "space_group": "Pc", "defect": "Sb on a site of Hf", "symbol": "Sb_Hf", "level": "(-2/-3)", "method": "Every value is calculated by DFT, and not measured, in our plane-wave PAW DFT code. Each is under its method's name: the screened hybrid HSE06; DD-r²SCAN, which is r²SCAN with a share of 1/ε∞ = 0.205 of unscreened exact exchange; the middle-range hybrid HISS; or plain r²SCAN, whose gap is too narrow. The cell has 144 sites, on r²SCAN's lattice, with one mean-value k-point and smooth cutoffs centred on 510 eV (HSE06 and HISS) and 540 eV (DD-r²SCAN and r²SCAN). Each charge's start came from a search of many sites, shapes and spins in r²SCAN and HSE06. HSE06 relaxed those starts. To find two states that a downhill path joins, one charge's structure is then given the other charge and relaxed. Each method relaxed both states at those spins, and followed each along the line through the minima, with closed shells kept unpolarised. Lower electronic states were searched for at both minima's structures, and not at the other points. The points take a looser SCF tolerance than the default, which moved a test's energy by under 0.2 meV. Where the carrier leaves its orbital on the defect, the difference of the two curves is extended as a straight line. Levels have Kumagai and Oba's correction (Phys. Rev. B 89, 195205), and count from that method's own band edges. The ions beyond the cell are added, as a second vibration that a point charge displaces, to the relaxation energies, Huang–Rhys factors, light, barriers and cross-sections. Cross-sections follow Alkauskas, Yan and Van de Walle (Phys. Rev. B 90, 075202), on each method's anharmonic curves. All take HSE06's electron–phonon coupling with the bands within 26 meV of the edge, uncorrected for the cell's charge, and a point charge's Sommerfeld factor at HSE06's harmonic mean mass. That analysis is by our own code. There is no spin–orbit coupling, dispersion term, vibrational entropy or narrowing of the gap by vibrations.", "lab_check": {"result": "This kind missed most of the marks that were set before it was compared with measurements. Only its levels passed. The figures are HSE06's, mostly for Si, Ge and GaN, and no gate oxide or silicon nitride was checked.", "levels": "Passed in HSE06 and DD-r²SCAN, and missed in the other two. 55 of 57 were found, and missed by 0.13 eV on average (10% of the gap), and by up to 0.67. DD-r²SCAN's missed by 0.13, HISS's by 0.18 and r²SCAN's by 0.28. Differences within a host missed by 0.14 eV, which is 90% of their mean size, though those over 0.2 eV had the right sign in 93% of pairs. The only three in oxides (Ga₂O₃ and ZnO) were all about 0.4 eV too shallow (34 to 71% of their depth). HSE06's gaps of GaN and AlN are 8% too narrow, and the other hybrids' 5 to 16% too wide. Oxides' gaps may be further off.", "relaxation_energies": "Missed. 20 were too large by 0.17 eV on average (53% of the measured mean), as an offset and not a factor, and the other hybrids' were larger still. In GaN about 0.07 eV of that comes from how the measured ones are defined. Changes within a host were good to 28%, and those over 0.1 eV had the right sign in 96% of pairs. Ten phonon energies were 37% too low, largely as they leave out the ions beyond the cell.", "light": "Missed. All 16 energies were too low, by 0.45 eV on average (17%; DD-r²SCAN's missed by 12% and HISS's by 11%) and by up to 1.3 in ZnO, though changes over 0.2 eV within a host all had the right sign. Ten widths in GaN were within 11% on average, but their order was unreliable.", "cross_sections": "Missed badly. 30 of 44 got a value. The 16 that release under three times their relaxation energy were off by a median factor of 10, and by up to 10⁵. The other 14 were off by a median factor of about 6,000, and by up to 10¹⁰ or more, nearly all too low, as were all 7 at attractive centres.", "barriers": "Missed. The cross-sections' own had a value for only 11, which missed by 0.02 eV on average, or as much as their size. Of the 16 classical barriers on the curves, 8 were under 0.1 eV, and the rest were 0.12 to 2.3 eV. So a high barrier or a small cross-section here doesn't show that the real capture is slow."}, "known_error": "A random sample, of 69 levels of 25 defects, was repeated in HSE06 in a cell about twice as large, at one k-point. In gaps over 2 eV the levels moved by 0.3% of the gap on average, the relaxation energies by 1.5% of their mean and the barriers by 5% of theirs. In narrower gaps those were 1.3%, 7% and 27%, the last mostly in a few cases. Cross-sections typically moved under twofold, but at worst by over 10⁵ (in Ge). By the later, fuller set of those repeats, about one in nine distances between the minima, and one in seven Huang–Rhys factors, moved by 10% or more. Searching 26 crossings in all coordinates changed their barriers by about 20% of their mean, and lowered 5 by over 0.1 eV. In a small cell, VASP's HSE06 repeated 172 sums of the two relaxation energies to 0.3% of their mean in the wider gaps, and to 0.5% in the narrower. In one more it ended in another electronic state, and was 55% higher. A barrier that rests on an extended curve is rough. Searching 47 defects again, with three times the random moves, found a state that was over 0.1 eV lower at 5 of their 154 stable charges (3%), all in oxides.", "definitions": "Q is the mass-weighted distance along the straight line from the higher charge's minimum (x = 0) to the lower's (x = 1). A charge's relaxation energy is its energy at the other's structure above its own minimum. Its phonon energy is from the cell's curvature along Q about that minimum, and its Huang–Rhys factor counts the phonons in its relaxation. A barrier on the curves is the least classical energy at which the two states meet, with the carrier at its band's edge. Tunnelling or a crossing off the line can make a real activation energy far lower, and a repulsive centre's field adds to it. Marcus's is (released − λ)²/4λ, for the mean relaxation energy λ, where the two are within twofold. A capture is inverted if it releases more than the final charge's relaxation energy. Light's energies are vertical ones, between the level and that band's edge. They're given where they lie in the gap and both charges keep the carrier on the defect, and don't show that it glows. A width is at half height, for a Gaussian. It takes one vibration along the line for all those in the cell, and so is narrower than they would give wherever soft and stiff ones both take part. A cross-section is for direct capture by many phonons alone, into one final structure, and is the coefficient over √(3kT/m), with the density-of-states mass. It leaves out capture through excited or hydrogen-like states, other vibrations, Auger capture and light, so a real one can be far larger. The carrier is taken to be in its band, though many oxides trap holes by themselves. A host's atom between the sites, with an empty site beside it, has sometimes just swung aside by about 1 Å, with its bonds whole. A small v is a vacancy.", "notes_with_values_in_HSE06_unless_they_name_another_method": ["In this host HSE06 traps a hole with no defect, about 0.35 eV from its band's edge. So a defect binds one only by as much as its level is deeper than that.", "Some of these results are doubtful; see the notes after them."], "band_gap_eV": {"HSE06": 5.62, "DD-r²SCAN": 6.33, "HISS": 6.49, "r²SCAN": 4.47}, "level_above_valence_band_eV": {"HSE06": 4.45, "DD-r²SCAN": 4.84, "HISS": 5.11, "r²SCAN": 3.69}, "distance_between_the_minima_u½Å": {"HSE06": 4.71, "DD-r²SCAN": 4.66, "HISS": 4.66, "r²SCAN": 4.87}, "longest_move_of_an_atom_Å": {"HSE06": 0.39, "DD-r²SCAN": 0.43, "HISS": 0.41, "r²SCAN": 0.44}, "part_of_each_relaxation_energy_from_ions_beyond_the_cell_eV": 0.29, "states": [{"charge": -2, "net_spin_μB": 1, "structure_in_HSE06": "One O lies between the sites, with 1 Sb at 2.00 Å, 2 Hf at 2.10 to 2.76 Å, 1 Zr at 2.22 Å and 6 O at 2.40 to 2.72 Å. One Sb lies 0.45 Å from a 7-fold site of Hf, with 4 O at 2.00 to 2.51 Å. A 3-fold site of O is empty, 1.21 Å from the O and 1.61 Å from the Sb. Those two atoms are 2.00 Å apart.", "relaxation_energy_eV": {"HSE06": 0.98, "DD-r²SCAN": 0.97, "HISS": 1.04, "r²SCAN": 0.9}, "phonon_energy_meV": {"HSE06": 17, "DD-r²SCAN": 17, "HISS": 18, "r²SCAN": 16}, "Huang_Rhys_factor": {"HSE06": 44.0, "DD-r²SCAN": 44.0, "HISS": 45.0, "r²SCAN": 43.0}}, {"charge": -3, "net_spin_μB": 0, "structure_in_HSE06": "One O lies between the sites, with 1 Sb at 2.01 Å, 2 Hf at 2.11 to 2.72 Å, 1 Zr at 2.13 Å and 5 O at 2.37 to 2.69 Å. One Sb lies 0.72 Å from a 7-fold site of Hf, with 3 O at 2.01 to 2.60 Å. A 3-fold site of O is empty, 1.36 Å from the O and 1.36 Å from the Sb. Those two atoms are 2.01 Å apart. Of the host's other atoms, these have drawn together: O–Hf from 3.44 to 2.76 Å.", "relaxation_energy_eV": {"HSE06": 1.23, "DD-r²SCAN": 1.27, "HISS": 1.35, "r²SCAN": 1.14}, "phonon_energy_meV": {"HSE06": 21, "DD-r²SCAN": 21, "HISS": 22, "r²SCAN": 20}, "Huang_Rhys_factor": {"HSE06": 49.0, "DD-r²SCAN": 50.0, "HISS": 52.0, "r²SCAN": 47.0}}], "electron_capture": {"reaction": "Sb_Hf(-2) + e⁻ → Sb_Hf(-3)", "centre": "repulsive", "energy_released_eV": {"HSE06": 1.17, "DD-r²SCAN": 1.49, "HISS": 1.39, "r²SCAN": 0.78}, "barrier_rests_on_an_extended_curve_in": "DD-r²SCAN", "barrier_on_the_curves_eV": {"HSE06": 0.0, "DD-r²SCAN": 0.01, "HISS": 0.0, "r²SCAN": 0.03}, "Marcus's_barrier_eV": {"HSE06": 0.0, "DD-r²SCAN": 0.03, "HISS": 0.01, "r²SCAN": 0.01}, "emitted_light_eV": {"DD-r²SCAN": 0.21}, "absorbed_light_that_frees_the_carrier_eV": {"HSE06": 2.15, "DD-r²SCAN": 2.46, "HISS": 2.43, "r²SCAN": 1.68}, "direct_multiphonon_cross_section_at_300_K_cm²": {"HSE06": 7.9e-19, "DD-r²SCAN": 6.8e-19, "HISS": 7.8e-19, "r²SCAN": 2.6e-19}, "its_range_among_the_hybrids_in_decades": 0.1, "in_HSE06": {"coupling_eV_per_u½Å": 0.006, "coupling_taken_at": "Sb_Hf(-3)", "Sommerfeld_factor_at_300_K": 0.0004, "coefficient_at_300_K_cm³_per_s": 6.9e-12, "cross_section_cm²": {"150 K": 9.1e-20, "450 K": 2e-18}, "its_activation_energy_near_300_K_eV": 0.07}}, "hole_capture": {"reaction": "Sb_Hf(-3) + h⁺ → Sb_Hf(-2)", "centre": "attractive", "energy_released_eV": {"HSE06": 4.45, "DD-r²SCAN": 4.84, "HISS": 5.11, "r²SCAN": 3.69}, "barrier_on_the_curves_eV": {"HSE06": "over 2.5", "DD-r²SCAN": "over 2.5", "HISS": "over 2.5", "r²SCAN": "over 2.5"}, "Marcus's_barrier_eV": {"HSE06": "over 2.5", "DD-r²SCAN": "over 2.5", "HISS": "over 2.5", "r²SCAN": 1.75}, "emitted_light_eV": {"HSE06": 3.47, "DD-r²SCAN": 3.87, "HISS": 4.07, "r²SCAN": 2.79}, "its_width_at_0_K_eV": {"HSE06": 0.42, "DD-r²SCAN": 0.42, "HISS": 0.43, "r²SCAN": 0.41}, "absorbed_light_that_frees_the_carrier_eV": {"DD-r²SCAN": 6.12, "HISS": 6.46}, "doubts_on_the_cross_section": "In HSE06 the capture releases over three times its relaxation energy, where one vibration gives far too little, and other routes usually take over. An attractive centre often captures much faster through its hydrogen-like states.", "direct_multiphonon_cross_section_at_300_K_cm²": {"HSE06": "under 1e-24", "DD-r²SCAN": "under 1e-24", "HISS": "under 1e-24", "r²SCAN": "under 1e-24"}, "in_HSE06": {"coupling_eV_per_u½Å": 0.013, "coupling_taken_at": "Sb_Hf(-2)", "Sommerfeld_factor_at_300_K": 27.0}}, "agreement_between_methods": {"the_level_lies": {"in the gap's upper half": "HSE06, DD-r²SCAN, HISS and r²SCAN"}, "the_lower_barrier_on_the_curves_is": {"the electron's": "HSE06, DD-r²SCAN, HISS and r²SCAN"}, "the_electron's_capture_is": {"not inverted": "HSE06 and r²SCAN", "inverted": "DD-r²SCAN and HISS"}, "the_hole's_capture_is": {"inverted": "HSE06, DD-r²SCAN, HISS and r²SCAN"}, "range_of_λ_among_the_hybrids_as_percent_of_its_mean": 8}, "atoms_in_HSE06": {"orbital_that_takes_the_carrier": "By Löwdin's projections at x = 0.5 and one k-point, which can make like atoms differ, it has 44% on Sb1 (mostly p), 19% on Zr2 (mostly d) and 6% on Zr3 (mostly d), and 2% on the half of the atoms that is furthest from the defect.", "bonds_and_near_distances_that_change_most_Å_from_-2_to_-3": ["O3–Sb1 2.341 → 2.975", "O3–Hf2 3.177 → 2.758", "Sb1–Zr2 3.42 → 3.10", "O7–Sb1 2.507 → 2.764", "Zr2–O1 2.999 → 3.153", "O4–Zr1 2.260 → 2.365", "O1–Zr1 2.217 → 2.131"], "columns": "atom | place at x = 0, in Å from the defect's middle | move to x = 1, in Å | moments at x = 0 and 1, in μB | Bader charges likewise", "nearest_atoms": ["O1 | -0.10 0.83 0.48 | 0.05 0.03 0.15 | 0.04 0.00 | -1.37 -1.35", "Sb1 | 0.46 -1.04 0.06 | -0.11 0.13 -0.30 | 0.31 0.00 | 1.65 1.04", "O2 | 2.32 -0.39 -0.58 | 0.00 0.05 -0.11 | 0.02 0.00 | -1.37 -1.36", "Hf1 | -2.13 1.30 0.29 | 0.04 0.00 0.03 | 0.03 0.00 | 2.74 2.73", "Zr1 | 0.13 1.23 2.65 | 0.01 -0.04 0.08 | 0.03 0.00 | 2.71 2.70", "Zr2 | 0.24 1.25 -2.47 | -0.01 -0.04 -0.02 | 0.24 0.00 | 2.57 2.52", "O3 | 1.06 -0.52 2.26 | -0.07 -0.05 0.39 | 0.03 0.00 | -1.33 -1.31", "O4 | -0.98 2.82 1.49 | -0.02 0.03 0.00 | 0.00 0.00 | -1.38 -1.38", "O5 | -1.07 2.50 -1.13 | 0.01 -0.03 0.01 | 0.00 0.00 | -1.40 -1.41", "O6 | -1.76 0.34 2.23 | -0.02 0.01 0.06 | 0.00 0.00 | -1.36 -1.36", "O7 | -1.01 -2.48 1.50 | -0.05 -0.04 0.03 | 0.02 0.00 | -1.36 -1.34", "O8 | -2.84 -0.45 -0.47 | 0.01 -0.01 0.04 | 0.01 0.00 | -1.41 -1.41", "O9 | 1.83 2.28 1.43 | 0.03 0.01 0.02 | 0.00 0.00 | -1.38 -1.38", "O10 | 1.74 -2.97 -1.21 | -0.01 0.02 -0.01 | 0.00 0.00 | -1.37 -1.37", "Zr3 | -2.40 -1.46 -2.35 | 0.03 0.03 0.02 | 0.06 0.00 | 2.71 2.69", "O11 | 2.32 -0.51 4.63 | 0.08 -0.05 0.14 | 0.00 0.00 | -1.37 -1.37", "Hf2 | 0.53 -1.45 5.25 | 0.02 0.01 -0.02 | 0.00 0.00 | 2.77 2.77"]}, "curves_in_HSE06": {"columns": "x | Q in u½Å | the cell's energy in eV above its own minimum, of Sb_Hf(-2) | of Sb_Hf(-3). Brackets mark a point that the curve leaves out, as one charge's electrons are changing their state there or before it, and a dash one that wasn't obtained.", "points": ["-1.16 | -5.45 | 2.601 | –", "-0.96 | -4.54 | 1.483 | –", "-0.76 | -3.56 | 0.722 | (2.373)", "-0.45 | -2.10 | 0.188 | (1.736)", "0.00 | 0.00 | 0.000 | 0.949", "0.25 | 1.18 | 0.045 | 0.566", "0.50 | 2.36 | 0.175 | 0.264", "0.75 | 3.53 | 0.389 | 0.069", "1.00 | 4.71 | 0.689 | 0.000", "1.36 | 6.41 | 1.292 | 0.155", "1.70 | 8.03 | 2.086 | 0.618", "2.04 | 9.62 | 3.137 | 1.422", "2.38 | 11.20 | 4.530 | 2.633"]}, "host_crystal": {"primitive_cell_Å": ["0.0000 5.0511 0.0000", "-0.0077 0.0000 5.0781", "5.2654 0.0000 -0.0080"], "supercell_matrix": [[-2, 1, -1], [1, -2, -1], [-1, -2, 1]], "nearest_image_Å": 12.5, "means_over_directions_in_r²SCAN": {"optical_permittivity": 4.88, "static_permittivity": 23.6, "mean_longitudinal_optical_phonon_meV": 83}, "masses_of_one_band_and_valley_in_HSE06": {"electron": {"density_of_states": 1.8, "harmonic_mean": 1.8}, "hole": {"density_of_states": 2.5, "harmonic_mean": 1.7}}}, "notes_on_the_results": {"notes_with_values_in_HSE06_unless_they_name_another_method": ["This Sb_Hf(-2) lies 0.34 eV above the lowest that was found at that charge, and so is metastable. The level between the two charges' lowest states is at 4.78 eV from the valence band's edge.", "Sb_Hf(-2) is never the lowest charge (a negative U), by at least 0.53 eV: -1 and -5 are equal at 5.04 eV from the valence band's edge.", "The search for starts, in HSE06 or r²SCAN, met a state a little under its own lowest Sb_Hf(-2), at this charge or another, in which the host had rearranged further or another defect had formed. That state wasn't taken as a start.", "Sb_Hf(-3) is never the lowest charge (a negative U), by at least 0.27 eV: -1 and -5 are equal at 5.04 eV from the valence band's edge.", "The search for starts, in HSE06 or r²SCAN, met a state well under its own lowest Sb_Hf(-3), at this charge or another, in which the host had rearranged further or another defect had formed. That state wasn't taken as a start."]}, "run_times": ["HSE06 relaxation and search for lower electronic states in our DFT code, 4 runs (144 atoms): 28 to 35 s each on one H100.", "HSE06 in our DFT code: both charges' relaxations, the points of both curves, and the searches for lower electronic states (144 atoms): 298 s on one H100.", "HSE06 relaxation of the perfect supercell, and band edges in the primitive cell, in our DFT code (144 atoms): 24 s on one H200.", "HSE06 electron–phonon couplings with the band edges in our DFT code (144 atoms): 151 s on one H100.", "DD-r²SCAN in our DFT code: both charges' relaxations, the points of both curves, and the searches for lower electronic states (144 atoms): 271 s on one H100.", "DD-r²SCAN relaxation of the perfect supercell, and band edges in the primitive cell, in our DFT code (144 atoms): 24 s on one H200.", "HISS in our DFT code: both charges' relaxations, the points of both curves, and the searches for lower electronic states (144 atoms): 385 s on one H100.", "HISS relaxation of the perfect supercell, and band edges in the primitive cell, in our DFT code (144 atoms): 34 s on one H200.", "r²SCAN in our DFT code: both charges' relaxations, the points of both curves, and the searches for lower electronic states (144 atoms): 1,229 s on 32 vCPUs (AMD EPYC 9755).", "r²SCAN relaxation of the perfect supercell, and band edges in the primitive cell, in our DFT code (144 atoms): 17 s on 32 vCPUs (AMD EPYC)."]}